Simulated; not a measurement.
{"title": "Sb dissolved in NiSi", "series": ["Guests in NiSi, between the sites", "Guests in NiSi, on the Ni site", "Guests in NiSi, on the Si site", "Sb in silicides, between the sites", "Sb in silicides, on a metal's site", "Sb in silicides, on a non-metal's site"], "method": "Plane-wave PAW DFT in our DFT code, in a neutral periodic cell of the ideal crystal, of fixed size, at 0 K, with no zero-point energy or spin–orbit coupling. The learned potential PET-MAD-S 1.6 proposed starting structures, and gives none of the values. r²SCAN relaxed them with quicker settings: a 2×2×2 k-mesh, a smearing of 0.2 eV, coarser grids, larger cores for a host's late metals, and plane waves that fade out around 390 eV. r²SCAN's energies are single points at those structures, on a 6×6×6 mesh (interpolated from a coarser one) with that cutoff at 510 eV and a search for lower electronic and magnetic states, and are extrapolated from a smearing of 0.1 eV to none. PBEsol, RPBE and optB86b-vdW gave single points on the coarse mesh, with spin only where r²SCAN has moments and with those structures stretched to each one's own lattice, and take r²SCAN's correction for the mesh.", "definitions": "A solution energy is that of putting one guest atom in the crystal, and is positive where that costs energy. The guest comes from rhombohedral Sb. A removed host atom goes to a reservoir at either of two limits. Each is where the host meets that pure element (face-centred cubic Ni; diamond-cubic Si) or, if that comes first, where the other element's vacancies cost nothing. Each method has its own limits, which are named as in r²SCAN. These are outer bounds, which ignore antisites, the host's other compounds and any that the guest would form. A relaxation volume is by how much the defect would swell the crystal at a fixed shape (which the bulk modulus also assumes), from the cell's pressure. The strain energy is roughly what that swelling would take off the solution energy, and hasn't been taken off. A route's highest saddle includes the making of any vacancy, and so is its activation energy in equilibrium, along its easiest direction. Routes and sites that aren't listed aren't compared, and may be lower.", "known_errors": "These solution energies haven't been checked against measurements. Interstitials' barriers in compounds haven't been checked against measurements. In compounds, activation energies were on average 51% off the measured ones, and 9 of 10 were too high. That misses our mark for the values. In tests, a final mesh 1.6 times as dense moved 9 solution energies by 0.03 eV on average (0.9% of their size, and 0.06 eV at most). Cells of twice the size moved 15 solution energies by 0.05 eV on average (1.4% of their size, and 0.19 eV at most). VASP in our DFT code's place moved 9 solution energies by 0.01 eV on average (0.3% of their size, and 0.03 eV at most).", "doubts": ["Some of these results are doubtful; see the notes after them."], "host": {"name": "NiSi", "structure": "MnP type", "space_group": "Pnma (62)", "r²SCAN lattice constants, Å": [5.113, 3.343, 5.57], "r²SCAN bulk modulus, GPa": 182, "supercell": "96 sites, at least 11.14 Å from their images", "formation energy, eV per atom": {"r²SCAN": -0.47, "PBEsol": -0.59, "RPBE": -0.46, "optB86b-vdW": -0.49}, "r²SCAN mean Bader charges, e": {"Ni": -0.53, "Si": 0.53}, "r²SCAN chemical potentials, in eV from the pure elements'": {"Ni-rich": {"Ni": 0.0, "Si": -0.95}, "Si-rich": {"Ni": -0.95, "Si": 0.0}}}, "sites": {"on the Ni site": {"solution energy, eV": {"against pure Ni": {"r²SCAN": 5.19, "PBEsol": 4.95, "RPBE": 4.78, "optB86b-vdW": 4.94}, "Ni-rich": {"r²SCAN": 5.19, "PBEsol": 4.95, "RPBE": 4.78, "optB86b-vdW": 4.94}, "Si-rich": {"r²SCAN": 4.25, "PBEsol": 3.77, "RPBE": 3.85, "optB86b-vdW": 3.96}}, "agreement": "r²SCAN, PBEsol, RPBE and optB86b-vdW put its value against pure Ni from 4.78 to 5.19 eV, a spread of 8% of r²SCAN's value.", "in r²SCAN": {"guest's nearest atoms' distances, Å": {"Si": [2.56, 2.56, 2.57, 2.67, 2.67, 2.76], "Ni": [2.61, 2.63, 2.76, 2.76]}, "guest's Bader charge, e": 0.02, "guest's Bader volume, Å³": 18.5, "guest's moment, μB": 0.0, "relaxation volume, Å³": 18.7, "those distances in the perfect crystal, Å": {"Si": [2.26, 2.31, 2.31, 2.36, 2.39, 2.39], "Ni": [2.65, 2.65, 2.69, 2.69]}, "guest's distance from the site, Å": 0.07, "largest move of a host atom, Å": 0.43, "strain energy of the fixed cell, eV": 0.17, "atoms around the guest (x y z from it, Å)": "Si 0.97 -1.92 -1.38; Si 0.97 1.92 -1.38; Si 1.85 0.00 1.78; Ni -2.54 0.00 -0.61; Ni 2.57 0.00 -0.59; Si -1.78 -1.84 0.73; Si -1.78 1.85 0.74; Ni 0.03 -1.69 2.18; Si -1.10 0.00 -2.53; Ni 0.03 1.69 2.18; Ni -0.06 -3.37 0.06; Ni -0.06 3.38 0.06"}}, "on the Si site": {"solution energy, eV": {"against pure Si": {"r²SCAN": 1.7, "PBEsol": 1.7, "RPBE": 1.59, "optB86b-vdW": 1.59}, "Ni-rich": {"r²SCAN": 0.75, "PBEsol": 0.52, "RPBE": 0.66, "optB86b-vdW": 0.6}, "Si-rich": {"r²SCAN": 1.7, "PBEsol": 1.7, "RPBE": 1.59, "optB86b-vdW": 1.59}}, "agreement": "r²SCAN, PBEsol, RPBE and optB86b-vdW put its value against pure Si from 1.59 to 1.70 eV, a spread of 6% of r²SCAN's value.", "in r²SCAN": {"guest's nearest atoms' distances, Å": {"Ni": [2.41, 2.43, 2.43, 2.48, 2.48, 2.5], "Si": [2.79, 2.79, 3.11]}, "guest's Bader charge, e": 0.38, "guest's Bader volume, Å³": 16.9, "guest's moment, μB": 0.0, "relaxation volume, Å³": 10.7, "those distances in the perfect crystal, Å": {"Ni": [2.26, 2.31, 2.31, 2.36, 2.39, 2.39], "Si": [2.65, 2.65]}, "guest's distance from the site, Å": 0.07, "largest move of a host atom, Å": 0.14, "strain energy of the fixed cell, eV": 0.06, "atoms around the guest (x y z from it, Å)": "Ni -1.72 -0.01 1.69; Ni 1.05 1.79 -1.27; Ni 1.05 -1.79 -1.27; Ni -1.63 1.78 -0.57; Ni -1.63 -1.78 -0.57; Ni 0.95 0.00 2.31; Si 1.94 1.71 1.03; Si 1.94 -1.72 1.03; Si -2.53 0.00 -1.80; Si 2.62 -0.01 -1.82; Si -0.68 1.70 -2.75; Si -0.68 -1.70 -2.75; Si 0.04 3.36 0.07; Si 0.04 -3.37 0.07; Si -0.69 1.67 2.88; Si -0.69 -1.68 2.88; Ni 0.92 0.00 -3.32"}}, "added, as an interstitial": {"solution energy, eV": {"r²SCAN": 4.81, "PBEsol": 4.58, "RPBE": 4.44, "optB86b-vdW": 4.57}, "agreement": "r²SCAN, PBEsol, RPBE and optB86b-vdW put it from 4.44 to 4.81 eV, a spread of 8% of r²SCAN's value.", "in r²SCAN": {"form": "The guest is on a site of Si, 0.08 Å from its centre. An atom of Si (4.2 Å from the guest) stands on a site of Ni. An atom of Ni (4.0 Å from the guest) lies off the sites, 2.13 Å from an atom of Si.", "guest's nearest atoms' distances, Å": {"Ni": [2.41, 2.43, 2.43, 2.49, 2.51, 2.51], "Si": [2.79, 2.79, 3.1]}, "guest's Bader charge, e": 0.38, "guest's Bader volume, Å³": 17.0, "guest's moment, μB": 0.0, "relaxation volume, Å³": 29.8, "atoms around the guest (x y z from it, Å)": "Ni -1.74 -0.02 -1.67; Ni 1.08 -1.81 1.22; Ni 1.11 1.80 1.21; Ni -1.63 1.81 0.51; Ni -1.65 -1.84 0.47; Ni 0.95 -0.01 -2.33; Si 1.93 -1.72 -1.05; Si 1.95 1.70 -1.07; Si -2.77 -0.11 1.38; Si 2.62 -0.02 1.82; Si -0.69 -1.88 2.58; Si -0.39 1.80 2.80; Si 0.05 3.37 -0.09; Si -0.70 1.67 -2.85; Si 0.05 -3.39 -0.12; Si -0.70 -1.68 -2.90; Ni 0.92 -0.02 3.34", "strain energy of the fixed cell, eV": 0.44}}}, "compared": {"Ni-rich": {"lowest of these sites": {"r²SCAN": "Si site", "PBEsol": "Si site", "RPBE": "Si site", "optB86b-vdW": "Si site"}, "each route's highest saddle over the guest on its lowest site, eV": {"as an interstitial": {"r²SCAN": 6.0, "PBEsol": 5.83, "RPBE": 5.47, "optB86b-vdW": 5.78}, "by Si vacancies": {"r²SCAN": 1.67, "PBEsol": 2.0, "RPBE": 1.46, "optB86b-vdW": 1.75}}, "lowest of these routes": {"r²SCAN": "by Si vacancies", "PBEsol": "by Si vacancies", "RPBE": "by Si vacancies", "optB86b-vdW": "by Si vacancies"}}, "Si-rich": {"lowest of these sites": {"r²SCAN": "Si site", "PBEsol": "Si site", "RPBE": "Si site", "optB86b-vdW": "Si site"}, "each route's highest saddle over the guest on its lowest site, eV": {"as an interstitial": {"r²SCAN": 5.05, "PBEsol": 4.64, "RPBE": 4.55, "optB86b-vdW": 4.8}, "by Si vacancies": {"r²SCAN": 2.62, "PBEsol": 3.18, "RPBE": 2.38, "optB86b-vdW": 2.73}}, "lowest of these routes": {"r²SCAN": "by Si vacancies", "PBEsol": "by Si vacancies", "RPBE": "by Si vacancies", "optB86b-vdW": "by Si vacancies"}}}, "notes_on_the_results": {"doubts": ["The route by Si vacancies has doubts, which its own record lists."]}, "run_times": ["r²SCAN relaxation of the perfect supercell, in our DFT code (96 atoms): 26 s on 16 vCPUs (AMD EPYC).", "r²SCAN single points at the full cutoff, on the fine mesh with a search for lower electronic states, and on the coarse mesh, in our DFT code (96 atoms): 934 s on 16 vCPUs (AMD EPYC).", "single points in PBEsol, RPBE, optB86b-vdW, in our DFT code (96 atoms): 66 s on 8 vCPUs (AMD EPYC).", "relaxations of a reference crystal or molecule in each functional, in our DFT code, 8 runs (1 to 8 atoms): 6 to 66 s each on 8 vCPUs (AMD EPYC).", "a search for single sites' forms with the learned potential PET-MAD-S 1.6, which only proposes structures, 2 runs (96 atoms): 80 to 93 s each on 4 vCPUs (AMD EPYC).", "r²SCAN relaxations of one site, in our DFT code, 2 runs (96 atoms): 46 to 49 s each on 8 vCPUs (AMD EPYC).", "r²SCAN single points at the full cutoff, on the fine mesh with a search for lower electronic states, and on the coarse mesh, in our DFT code, 7 runs (96 to 97 atoms): 35 to 46 s each on one H100.", "single points in PBEsol, RPBE, optB86b-vdW, in our DFT code, 3 runs (96 to 97 atoms): 11 to 29 s each on one H100.", "a search for forms and paths with the learned potential PET-MAD-S 1.6, which only proposes structures, 2 runs (97 atoms): 2,349 to 3,873 s each on 8 vCPUs (AMD EPYC).", "a stretch of the search for the lowest path, which is many r²SCAN relaxations and elastic bands, in our DFT code, 2 runs (97 atoms): 344 to 494 s each on one H100."]}